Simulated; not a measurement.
{"formula": "MgPd2PtO6", "space_group": "Cmmm", "property": "point defect", "of": {"defect": "Pt vacancy"}, "method": {"name": "HSE06 supercell at one k-point, with the atoms held where r²SCAN left them after a search in PBEsol, and corrected for its size", "program": "VASP 6.6.1, with our DFT code for the band gap and the permittivities, and pydefect 0.10.1 for the correction", "known_error": "This sort of defect wasn't checked systematically, but donors' levels deeper than 0.1 eV were 0.3 eV from measured ones on average, and anion vacancies' 0.5 eV; those tests had no host whose gap r²SCAN closes."}, "notes": ["Charges from +2 to −2 were calculated, in a supercell of 80 atoms whose images lie 9.5 Å apart. There, at one mean-value k-point, away from Γ, VASP relaxed 21 defect structures with PBEsol, and then, with r²SCAN, the best at each charge that the defect held. A relaxation stops, often at its first step in the second functional, once it is predicted to gain under 4 meV more in the first or 8 meV in the second, and that gain is counted. One that runs out of steps may have up to 50 meV left. The size correction (after Kumagai and Oba) uses a static permittivity of 18 to 28 by axis, from our DFT code's perturbation theory with r²SCAN. That functional gives this crystal a direct gap of only 0.07 eV, so the permittivity is a rough one, from a coarse k-mesh that avoids the points of high symmetry.", "A shallow level's depth isn't the hybrid's own, since the model takes its mass and permittivity from the study in r²SCAN."], "caution": "Some of these results are doubtful; see the notes after them.", "structure": {"cell": {"a": 7.094, "b": 9.887, "c": 3.153}, "sites": [["Mg", "2a", 0, 0, 0], ["Pd", "4f", 0.25, 0.25, 0.5], ["Pt", "2b", 0.5, 0, 0], ["O", "4j", 0, 0.149, 0.5], ["O", "8p", 0.2101, 0.3737, 0]], "relaxed_in": "r²SCAN", "starting_structure": "a calculated one from the Open Quantum Materials Database"}, "values": {"host_band_gap_eV": 0.49, "stable_charges": [0, -1, -2], "transition_levels": [{"charges": "0/-1", "above_valence_band_eV": 0.01, "below_conduction_band_eV": 0.48, "kind": "shallow acceptor"}, {"charges": "-1/-2", "above_valence_band_eV": 0.04, "below_conduction_band_eV": 0.44, "kind": "shallow acceptor"}]}, "ground_state": {"method": "r²SCAN", "program": "our DFT code", "energy_above_hull_meV_per_atom": 39, "magnetic_order": "none"}, "notes_on_the_results": {"notes": ["VASP then ran HSE06 on two of the defect's structures and on the perfect cell, with the atoms held. Those are the states that were stable in r²SCAN or might become so, and the hybrid hasn't tested any other charge. The valence-band top is the perfect cell's highest level, moved by r²SCAN's step from its k-point to the true top, and the gap of 0.5 eV is HSE06's by our DFT code. Spin–orbit coupling is left out, and may narrow that gap by up to a few tenths of an eV.", "As the Fermi level rises through the gap, the defect's charge goes from 0 to −1, then −2. (0/−1) is shallow: no deeper state of its hole was found, and a hydrogen-like model with a calculated band mass of 0.37 free-electron masses binds it by roughly 0.011 eV. (−1/−2) is shallow: no deeper state of its hole was found, and a hydrogen-like model with a calculated band mass of 0.37 free-electron masses binds it by roughly 0.045 eV. No positive state was found to be stable in the gap.", "Counting from the valence-band top, the study from r²SCAN's energies, in the same gap, has (0/−1) shallow, about 0.011 eV from the valence-band top by a hydrogen-like model; (−1/−2) shallow, about 0.045 eV from the valence-band top by a hydrogen-like model.", "At a charge of −2, its 4 nearest O (at first 1.94 Å away) move about 0.05 Å inwards.", "At a charge of 0 or above, the vacancy's holes can bond the anions around it in many ways. So further starting structures brought those anions together, or moved one towards the empty site. The most promising new structures, if any, were also relaxed in r²SCAN, and count where it finds them clearly lower. A still lower one isn't ruled out. This method can miss carriers that trap themselves on low-spin Co in its oxides, so it may miss one on Pd and Pt here, and a shallow level may in truth be deep.", "With so narrow a gap in r²SCAN the bands are far from parabolic, so the band mass is rough, and so is a shallow level's depth.", "In r²SCAN the crystal's bands meet or nearly do, so its step to the valence-band top is rough.", "The remaining notes are on the crystal's structure and ground state.", "In r²SCAN, a gap as narrow as this crystal's is often half the real one, or less.", "Spin–orbit coupling takes the ground state's density of states at the Fermi level from 0.00 to 0.06 per eV per atom."]}, "run_times": {"this_property": ["Our DFT code, r²SCAN single point, 2 runs (10 atoms): 8 s (105 k-points) and 12 s (360 k-points) on 4 vCPUs (AMD EPYC).", "Our DFT code, HSE06 single point with band energies, 2 runs (10 atoms, 150 k-points, bands at 4 k-points): 76 to 77 s each on 16 vCPUs (AMD EPYC).", "Our DFT code, HSE06 single point (10 atoms, 150 k-points): 38 s on 16 vCPUs (AMD EPYC).", "Our DFT code, r²SCAN single point with band energies (10 atoms, 189 k-points, bands at 4 k-points): 9 s on 4 vCPUs (AMD EPYC).", "Our DFT code, r²SCAN DFPT permittivity and Born charges with their ground state (10 atoms, 105 k-points): 1.7 min on 16 vCPUs (AMD EPYC).", "Our DFT code, r²SCAN DFPT Γ-point phonons with their ground state (10 atoms, 105 k-points): 9.4 min on 16 vCPUs (AMD EPYC).", "pydefect, finite-size charge corrections, 30 runs: 2 to 4 s each on 4 vCPUs, summing to 69 s.", "Its runs, timed or not, include those on the perfect crystal, and the semilocal search for the defect's structures."]}}